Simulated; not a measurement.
{"formula": "BaMg12Au6", "space_group": "R-3m", "property": "electric field gradients and quadrupole couplings", "method": {"name": "r²SCAN", "program": "dft", "known_error": "These runs use's own PAW data, which differ from the ground state's."}, "notes": ["The gradients are for atoms at rest. Vzz is the tensor's principal value of largest size. A coupling is the size of eQVzz/h, for the isotope's tabulated quadrupole moment Q (Stone, IAEA, INDC(NDS)-0833, 2021). A site's number counts its element's sites in the structure's order.", "Spin–orbit coupling is left out, which can move the gradients at and beside Au. In our tests it moved some heavy elements' by next to nothing, and Bi's in Bi₂Se₃ by over half."], "caution": "Some of these results are doubtful; see the notes after them.", "structure": {"cell": {"a": 12.332, "c": 9.698}, "sites": [["Ba", "3a", 0, 0, 0], ["Mg", "18g", 0.3762, 0, 0.5], ["Mg", "18h", 0.0905, 0.9095, 0.3517], ["Au", "18h", 0.146, 0.854, 0.607]], "relaxed_in": "r²SCAN", "starting_structure": "a calculated one from the Alexandria database"}, "values": {"sites": {"Ba": {"Vzz_1e21_V_per_m2": 3.72, "asymmetry": 0.0, "isotope": "137Ba", "quadrupole_coupling_size_MHz": 21.2, "highest_NQR_line_MHz": 10.6}, "Mg1": {"Vzz_1e21_V_per_m2": 1.07, "asymmetry": 0.25, "isotope": "25Mg", "quadrupole_coupling_size_MHz": 5.13, "highest_NQR_line_MHz": 1.52}, "Mg2": {"Vzz_1e21_V_per_m2": -1.53, "asymmetry": 0.91, "isotope": "25Mg", "quadrupole_coupling_size_MHz": 7.35, "highest_NQR_line_MHz": 1.97}, "Au": {"Vzz_1e21_V_per_m2": -8.04, "asymmetry": 0.06, "Vzz_axis": "at 60° to its shortest bond (to Mg)", "isotope": "197Au", "quadrupole_coupling_size_MHz": 106, "highest_NQR_line_MHz": 53.2}}}, "ground_state": {"method": "r²SCAN", "program": "dft", "energy_above_hull_meV_per_atom": 33, "magnetic_order": "none"}, "notes_on_the_results": {"notes": ["At Au, a coarser mesh of k-points changes the gradient by 7%.", "Among the atoms of Au, Vzz lies along 3 different directions.", "By Löwdin's projections in the DFT code, Au's d orbitals hold 9.84 electrons, and dxy + dx²−y² − (dxz + dyz)/2 − dz² is 0.00, with z along the axis of Vzz. These counts move charge from anions to cations, so they compare only between sites with like neighbours, and to about 0.03 electron. A positive imbalance makes Vzz more positive, but uneven p orbitals, which aren't counted, often outweigh it.", "The gradient at Au is less sure than the known error says. Those of linear gold(I) were 11 to 38% too small, and those of square-planar gold(III) up to 1.9 mm/s off, most of all where the measured one is near zero.", "At Ba, Mg1 and Mg2, a coarser mesh of k-points may change the gradient by up to a quarter, or by 0.04 × 10²¹ V/m² where it is small.", "Where the asymmetry is near 1, Vzz's sign and axis say little."]}, "run_times": {"this_property": ["r²SCAN single point with electric field gradients (19 atoms, 8×8×8 k-mesh): 3.1 min on 4 vCPUs (Intel Xeon).", "r²SCAN single point with electric field gradients on a coarser k-mesh as a check (19 atoms, 208 k-points): 66 s on 4 vCPUs (Intel Xeon).", "r²SCAN single point (19 atoms, 208 k-points): 26 s on 16 vCPUs (Intel Xeon).", "Together these used 24 vCPU-minutes."]}}